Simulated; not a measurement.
{"property": "migration barrier, by several methods", "host": "HfO2", "host_structure": "polar orthorhombic", "defect": "interstitial Ar", "charge": 0, "unpaired_electrons": 0, "definition": "The highest point of the lowest path that was found on which the guest can travel without end in at least one direction, counted from the defect's lowest form (a form is a relaxed local minimum), at a fixed charge and spin. As for diffusion in equilibrium, the path needn't pass through that form, though a guest that starts there has to get out of it first. The guest may take a host atom's site while that atom stays beside it (within 3.3 Å for the lowest form, unless the path has a lower one, and about 4.7 Å on the way, or 0.3 Å more in the larger cell). It leaves out the energy to form the defect, and any trapping at others. That path is r²SCAN's, for travel along [1 0 0]. Only this charge was tried. It needn't be the stable one at a given Fermi level.", "in_every_method": "The structures are r²SCAN's, in fixed supercells on the host's r²SCAN lattice, and the other methods' values are at those. A method shares the doubts of those that it builds on. There is no zero-point, thermal or spin–orbit term, and the two functionals have no added dispersion term. The values are for supercells with no spin polarisation, and a state with opposite moments on two parts of the defect can be lower.", "check_against_measurements": "The only measured barriers of interstitials in oxides were of H, Li and He in TiO₂, SnO₂ and In₂O₃. The methods agreed far better with each other than with those. The search can miss a lower form or path, which no later method would mend, and a measured barrier can include trapping or be along a harder direction.", "methods": [{"method": "r²SCAN", "program": "dft", "how": "Plane-wave PAW DFT, on the host's r²SCAN lattice, with the supercell fixed and all atoms free. Forms were relaxed from many starts and joined by climbing-image elastic bands, in r²SCAN at 420 eV, in 96 sites with one mean-value k-point. The search then went on from its low forms and hops in 288 sites with the Γ point. In all it took 204 relaxations and 179 bands in r²SCAN. r²SCAN's barrier is from single points on the deciding structures, at 520 eV with one mean-value k-point. Those runs were made earlier, and aren't among the times below.", "known_error": "It missed 5 measured barriers in oxides by 0.42 eV on average (at worst 1.16 too low).", "barrier_eV": 1.58}, {"method": "HSE06", "program": "dft", "how": "r²SCAN's value, plus the change from r²SCAN to HSE06 in self-consistent single points, in 96 sites at 520 eV with one mean-value k-point.", "known_error": "It missed 5 measured barriers in oxides by 0.44 eV on average (at worst 1.17 too low).", "doubts": ["Some of these results are doubtful; see the notes after them."], "barrier_eV": 1.59, "notes_on_the_results": {"doubts": ["r²SCAN's value in the smaller cell, where this and the later corrections are taken, differs from the larger cell's by 0.24 eV."]}}, {"method": "RPA+ on r²SCAN's orbitals", "program": "dft", "how": "r²SCAN's value, plus the change from r²SCAN to exact exchange with random-phase correlation and a local short-range correction, evaluated once on r²SCAN's orbitals. That is for the whole cell of 96 sites at 500 eV, without the cores' correlation, at the one k-point (½, ½, 0).", "known_error": "It missed 5 measured barriers in oxides by 0.47 eV on average (at worst 1.16 too low). Another k-point moved its change by up to 0.24 eV in a test with a small gap, and by 0.03 or less in four others.", "barrier_eV": 1.63, "each_run_with_its_scf": ["73.6 minutes on 60 vCPUs, with 38 GiB", "63.7 minutes on 60 vCPUs, with 38 GiB"]}, {"method": "RPA+ on HSE06's orbitals", "program": "dft", "how": "HSE06's value, plus the change from HSE06 to exact exchange with random-phase correlation and a local short-range correction, evaluated once on HSE06's orbitals. That is for the whole cell of 96 sites at 500 eV, without the cores' correlation, at the one k-point (½, ½, 0).", "known_error": "It missed 5 measured barriers in oxides by 0.47 eV on average (at worst 1.16 too low). Other k-points moved its change by up to 0.05 eV in five hops in Si and Ge.", "barrier_eV": 1.64, "each_run_with_its_scf": ["97.6 minutes on 60 vCPUs, with 60 GiB", "79.1 minutes on 60 vCPUs, with 60 GiB"]}, {"method": "CCSD(T) embedded in RPA+", "program": "dft", "how": "The value in RPA+ on HSE06's orbitals, plus the change when coupled cluster with singles, doubles and perturbative triples replaces it for a region around the defect, in the same cell and at the same k-point. It keeps about 8 to 11 virtual natural orbitals for each occupied one, with an MP2 correction for more. The rest of the crystal stays in RPA+.", "known_error": "It missed 5 measured barriers in oxides by 0.46 eV on average (at worst 1.13 too low). A larger region or more virtual orbitals moved it by up to 0.03 eV in five simple closed-shell hops.", "why_null": "It wasn't run, since a region of whole shells, with all the nearest neighbours of the atoms that change, would have over about 48 occupied orbitals, the limit that was set for these machines' memory.", "barrier_eV": null}], "structures": {"about": "r²SCAN's places in the smaller cell, in Å, of the atoms near the change, at the minimum and then at the saddle, where like atoms are paired by nearness. The saddle needn't lie beside the minimum, so the arrows needn't show a single hop, and an atom's periodic image may be nearer to the guest than the place that is shown.", "unit_cell_ang": [[5.246, 0.0, 0.0], [0.0, 5.03, 0.0], [0.0, 0.0, 5.059]], "supercell_ang": [[10.493, 0.0, 0.0], [5.246, 10.061, 0.0], [5.246, 0.0, 10.118]], "atoms": ["Ar 0.00 0.00 0.00 → -0.72 0.79 -0.11", "O -1.28 1.09 -1.72 → -1.22 0.41 -2.37", "Hf -1.81 2.01 -3.49 → -1.79 1.93 -3.59", "Hf -2.24 -0.74 -0.98 → -2.17 -0.97 -1.10", "Hf 0.55 2.19 -1.19 → 0.84 2.33 -1.12", "Hf 0.85 -0.69 -3.46 → 0.66 -0.55 -3.34", "O 0.18 1.30 2.05 → 0.14 1.29 2.02", "O -1.13 -2.11 0.15 → -0.78 -1.72 0.33", "Hf 1.07 -0.57 2.07 → 0.87 -0.66 1.80", "O -0.06 0.98 -4.24 → -0.01 1.06 -4.34", "O -0.56 -1.64 -2.18 → -0.50 -1.88 -2.17", "O -2.55 0.29 0.94 → -2.65 0.27 1.24", "O 1.48 0.49 -1.85 → 1.38 0.46 -1.61", "O -2.57 0.21 -3.98 → -2.75 0.30 -4.28", "O -0.58 3.47 -2.28 → -0.53 3.25 -2.27", "Hf -1.80 1.99 1.74 → -1.81 2.03 1.82", "O -0.72 3.17 0.29 → -0.60 3.34 0.29", "O -3.94 0.27 -1.60 → -3.82 0.22 -1.59", "O -3.19 2.97 -2.21 → -3.09 2.88 -2.20", "O 1.78 -2.04 0.46 → 1.88 -2.04 0.38", "O 2.59 0.33 0.93 → 2.51 0.34 0.91", "O -0.66 -1.71 -4.68 → -0.75 -1.65 -4.68", "Hf 0.46 -3.06 -0.84 → 0.57 -3.08 -0.87", "O -0.52 -1.64 2.80 → -0.62 -1.62 2.89"]}, "run_times": ["r²SCAN single point, in the DFT code, 2 runs (97 atoms): 10 to 11 s each on 16 vCPUs (AMD EPYC).", "HSE06 single point, in the DFT code, 2 runs (97 atoms): 77 to 80 s each on 16 vCPUs (AMD EPYC).", "RPA+ single point on r²SCAN's orbitals, in the DFT code, 2 runs (97 atoms): 3,825 to 4,419 s each on 60 vCPUs (Intel Xeon).", "RPA+ single point on HSE06's orbitals, in the DFT code, 2 runs (97 atoms): 4,749 to 5,857 s each on 60 vCPUs (Intel Xeon)."]}